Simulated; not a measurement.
{"material": "HfO2 with La on 12.5% of the cation sites and compensating vacancies on 3.12% of the O sites, as a (001) film at 0% biaxial strain", "series": ["HfO2 with 2n La on cation sites and n anion vacancies, in a cell of 32 formula units, as a (001) film at 0% strain: the number n changes", "Fluorite oxides with 4 La on cation sites and 2 anion vacancies, in a cell of 32 formula units, as a (001) film at 0% strain: the host changes", "HfO2 with 4 X on cation sites and 2 anion vacancies, in a cell of 32 formula units, as a (001) film at 0% strain: the element X changes", "HfO2 with 4 La on cation sites and 2 anion vacancies, in a cell of 32 formula units, as a (001) film: the strain changes"], "method": "Plane-wave PAW DFT in our DFT code, with static nuclei, in a neutral periodic cell of 32 formula units, Hf28La4O62. Structures were searched with the learned potential PET-MAD, which also proposed the steps, and relaxed on r²SCAN+rVV10's forces at the k-point (¼, ¼, ¼). Values in r²SCAN, PBEsol and LDA are each relaxed again in that functional, on its own lattice, and HSE06's are single points on the r²SCAN+rVV10 structures. Energies, gaps and charges are taken on four k-points that include Γ, after a search for lower electronic states, which also tries spin in the main method, and in the others if the gap is narrow. A gap is between the last filled and the first empty level there, a defect's included. The smooth cutoff is centred at 570 eV, or 510 eV in HSE06. The film is a bulk cell with no surfaces, whose plane is held at this strain from the same composition's stress-free polar phase (positive is tensile). It can stretch and shear out of that plane. The polar phase's long axis is a, its polar and spacer layers alternate along b, and its polar axis is c. Space groups are those of the pure oxides. Each phase was tested for a plateau by relaxing its atoms further, towards 0.001 eV/Å, and then its cell if they moved, and any fall of over 0.5 meV per formula unit was kept. The cations are in one fixed quasi-random arrangement. Coordinations are Hoppe's effective ones, with their weighted bond lengths. PET-MAD tried each compensating vacancy or guest anion on each site in turn, separately in each stress-free phase. With several such vacancies that reaches only a few of their arrangements, so a phase's lowest one may lie several to tens of meV per formula unit under the one that is given. The search for the tetragonal phase leans against forms in which Hf and Zr lose their eighth bond, and of two searches for a sevenfold phase, one that keeps it whole is preferred to one that half collapses. Each rival phase is clamped to the same plane, in the lowest of the orientations that fit it best. The polar phase has the film's named orientation, and is listed again in its own lowest one, which is the fair match for its rivals. Lattices are in the first one's axes. The orientations that are tried follow the pure phase's shape and symmetry, so with dopants or vacancies an untried one can lie lower. The other methods keep the main one's orientations, which needn't be their lowest, as the functionals differ in how far they favour a denser one. A phase that wasn't found may last in an orientation that fits less well. Two cells' levels are lined up by the mean electrostatic potential at their O atoms. There is no vibrational, surface or interface energy.", "known_errors": ["The checks against measurements give mean differences, for r²SCAN+rVV10 unless another method is named. Our marks were set beforehand. A value's is in brackets, and changes between compositions or stresses have to be within 50% of their size, with 80% going the right way.", "The polar phase's lattice constants, against measured ones of HfO2 with Ce, Y or Zr and of ZrO2: 0.6% off on 16 values (mark 1%). This met our marks.", "The HSE06 gap, against a film of Hf0.5Zr0.5O2: 6% too high on 1 value (mark 10%). This met our marks.", "The tetragonal phase's energy over the monoclinic's at 0 K, against the heats of that change in hot HfO2 and ZrO2: 28% too high on 2 values (mark 30%); the change is 98% off. This missed our marks.", "Whether the dopants with which one lab found a high remanent polarisation (Y, La, Sr, Ba, Nd, Sm and Er) favour polar over monoclinic HfO2, at 6.25%, more than those with a low one (Al, Ga, In, Mg, Co and Ni): 42 of 42 pairs go the right way. This met our marks. The order within either group wasn't tested.", "Which way HfO2's phases move with more Y, Sr, Ba, Mg or Ce, against experiment: 5 of 6 go the right way. This met our marks. The wrong one is Mg's.", "Other dopants weren't checked, nor the effects of vacancies or strain.", "VASP's r²SCAN+rVV10 differs by 6% on 23 energies (of 36 meV per formula unit on average).", "In undoped crystals, on 33 energies (of 47 meV per formula unit on average), the differences from the RPA are 6% for r²SCAN+rVV10, 33% for r²SCAN, 13% for PBEsol, 35% for LDA and 50% for HSE06.", "A doped cell's stress-free phases are searched twice, the second time harder. So a lower form may remain.", "Another quasi-random arrangement of the dopants changed 84 energies between phases by 24% on average, and 28 meV per formula unit at most."], "energy_over_the_polar_phase_meV_per_formula_unit": {"monoclinic (P2₁/c)": {"r²SCAN+rVV10": 4.1, "r²SCAN": -10.1, "PBEsol": -10.2, "LDA": 3.3, "HSE06": -17.8, "methods_agree_on_the_sign": "no"}, "antipolar orthorhombic (Pbca)": {"r²SCAN+rVV10": -1.5, "r²SCAN": 1.8, "PBEsol": 0.5, "LDA": -1.3, "HSE06": 2.7, "methods_agree_on_the_sign": "too close to tell"}, "best-oriented polar": {"r²SCAN+rVV10": 0.0, "r²SCAN": 0.0, "PBEsol": 0.0, "LDA": 0.0, "HSE06": 0.0, "methods_agree_on_the_sign": "too close to tell"}}, "lowest_of_these": {"r²SCAN+rVV10": "antipolar or polar or best-oriented polar (within 2 meV)", "r²SCAN": "monoclinic", "PBEsol": "monoclinic", "LDA": "antipolar or polar or best-oriented polar (within 2 meV)", "HSE06": "monoclinic", "note": "In r²SCAN+rVV10 a cell that isn't counted as its phase lies lower still: the tetragonal start's end."}, "changes": {"from": "HfO2 with La on 12.5% of the cation sites and compensating vacancies on 3.12% of the O sites, stress-free", "the monoclinic (P2₁/c) phase's energy over that of the polar phase in the film's named orientation, in meV per formula unit": {"r²SCAN+rVV10": 6.6, "r²SCAN": 8.6, "PBEsol": 7.2, "LDA": 6.2, "HSE06": 11.6, "methods_agree_on_the_sign": "yes"}, "the antipolar orthorhombic (Pbca) phase's energy over that of the polar phase in the film's named orientation, in meV per formula unit": {"r²SCAN+rVV10": 2.5, "r²SCAN": 2.5, "PBEsol": 2.0, "LDA": 1.8, "HSE06": 0.0, "methods_agree_on_the_sign": "too close to tell"}, "the polar phase's gap, in eV": {"r²SCAN+rVV10": -0.16, "r²SCAN": -0.16, "PBEsol": -0.15, "LDA": -0.14, "HSE06": -0.19, "methods_agree_on_the_sign": "yes"}, "the polar phase's last filled and first empty levels, in eV": {"HSE06": [-0.09, -0.28]}}, "phases": {"polar orthorhombic (Pca2₁)": {"search": "PET-MAD relaxed 25 starts, of which 25 kept this phase, and r²SCAN+rVV10 refined 3.", "r²SCAN+rVV10": {"a_b_c_A": [5.269, 5.094, 5.143], "angles_deg": [89.1, 90.0, 90.0], "volume_per_cation_site_A3": 34.5, "by_element": {"La": {"coordination": 7.1, "bond_A": 2.423, "bader_charge_e": 2.15}, "Hf": {"coordination": 6.4, "bond_A": 2.124, "bader_charge_e": 2.72}, "O": {"coordination": 3.2, "bond_A": 2.137, "bader_charge_e": -1.37}}, "mean_anion_shifts_from_fluorite_A": {"tetragonal_along_a": 0.313, "polar_along_c": 0.22, "antipolar_along_c": 0.225}, "mean_stress_in_the_plane_GPa": -0.2, "rms_shift_from_the_pure_phase_A": 0.29}, "r²SCAN": {"a_b_c_A": [5.289, 5.107, 5.157], "angles_deg": [89.1, 90.1, 90.0]}, "PBEsol": {"a_b_c_A": [5.261, 5.091, 5.14], "angles_deg": [89.1, 90.0, 90.0]}, "LDA": {"a_b_c_A": [5.211, 5.049, 5.098], "angles_deg": [89.1, 90.0, 90.0]}, "gap_eV": {"r²SCAN+rVV10": 4.33, "r²SCAN": 4.36, "PBEsol": 3.83, "LDA": 3.78, "HSE06": 5.45}, "lowest_sites_found": [{"what": "anion vacancy", "bonded_sites": ["Hf", "Hf", "La"], "nearest_dopant_A": 2.1, "nearest_vacancy_A": 6.0}, {"what": "anion vacancy", "bonded_sites": ["Hf", "Hf", "Hf", "Hf"], "nearest_dopant_A": 4.1, "nearest_vacancy_A": 6.0}]}, "monoclinic (P2₁/c)": {"search": "PET-MAD relaxed 20 starts, of which 20 kept this phase, and r²SCAN+rVV10 refined 4.", "r²SCAN+rVV10": {"a_b_c_A": [5.269, 5.094, 5.328], "angles_deg": [97.8, 90.2, 90.0], "volume_per_cation_site_A3": 35.41, "by_element": {"La": {"coordination": 6.6, "bond_A": 2.39, "bader_charge_e": 2.14}, "Hf": {"coordination": 6.5, "bond_A": 2.121, "bader_charge_e": 2.71}, "O": {"coordination": 3.2, "bond_A": 2.133, "bader_charge_e": -1.36}}, "mean_stress_in_the_plane_GPa": -1.3}, "r²SCAN": {"a_b_c_A": [5.289, 5.107, 5.354], "angles_deg": [98.0, 90.2, 90.0]}, "PBEsol": {"a_b_c_A": [5.261, 5.091, 5.336], "angles_deg": [98.2, 90.2, 90.0]}, "LDA": {"a_b_c_A": [5.211, 5.049, 5.284], "angles_deg": [98.1, 90.2, 90.0]}, "gap_eV": {"r²SCAN+rVV10": 4.2, "r²SCAN": 4.24, "PBEsol": 3.71, "LDA": 3.67, "HSE06": 5.31}, "last_filled_and_first_empty_levels'_shifts_from_the_polar_phase_eV": {"HSE06": [-0.02, -0.16]}, "lowest_sites_found": [{"what": "anion vacancy", "bonded_sites": ["Hf", "Hf", "La"], "nearest_dopant_A": 2.1, "nearest_vacancy_A": 5.5}, {"what": "anion vacancy", "bonded_sites": ["Hf", "Hf", "Hf"], "nearest_dopant_A": 3.5, "nearest_vacancy_A": 5.5}]}, "antipolar orthorhombic (Pbca)": {"search": "PET-MAD relaxed 19 starts, of which 19 kept this phase, and r²SCAN+rVV10 refined 2.", "r²SCAN+rVV10": {"a_b_c_A": [5.269, 5.094, 5.134], "angles_deg": [89.9, 89.7, 90.0], "volume_per_cation_site_A3": 34.44, "by_element": {"La": {"coordination": 7.0, "bond_A": 2.421, "bader_charge_e": 2.15}, "Hf": {"coordination": 6.5, "bond_A": 2.13, "bader_charge_e": 2.72}, "O": {"coordination": 3.2, "bond_A": 2.142, "bader_charge_e": -1.37}}, "mean_stress_in_the_plane_GPa": 1.1}, "r²SCAN": {"a_b_c_A": [5.289, 5.107, 5.148], "angles_deg": [89.9, 89.6, 90.0]}, "PBEsol": {"a_b_c_A": [5.261, 5.091, 5.131], "angles_deg": [89.9, 89.7, 90.0]}, "LDA": {"a_b_c_A": [5.211, 5.049, 5.087], "angles_deg": [89.9, 89.8, 90.0]}, "gap_eV": {"r²SCAN+rVV10": 4.33, "r²SCAN": 4.35, "PBEsol": 3.84, "LDA": 3.83, "HSE06": 5.44}, "last_filled_and_first_empty_levels'_shifts_from_the_polar_phase_eV": {"HSE06": [-0.06, -0.07]}, "lowest_sites_found": [{"what": "anion vacancy", "bonded_sites": ["Hf", "Hf", "La"], "nearest_dopant_A": 2.0, "nearest_vacancy_A": 6.6}, {"what": "anion vacancy", "bonded_sites": ["Hf", "Hf", "La"], "nearest_dopant_A": 2.0, "nearest_vacancy_A": 6.6}]}, "tetragonal (P4₂/nmc)": {"search": "PET-MAD relaxed 19 starts, of which 17 kept this phase, and r²SCAN+rVV10 refined 1.", "not_found": "In r²SCAN+rVV10 it distorted past our own limits for counting it as that phase. It ended 0.43 Å rms from the pure tetragonal phase, with 8 atoms over 0.7 Å from its sites, and 33% of the way to the antipolar phase. That end lies at -26.3 meV per formula unit from the polar phase."}, "non-polar orthorhombic (Pbcn)": {"search": "PET-MAD relaxed 4 starts, of which 0 kept this phase, and r²SCAN+rVV10 refined 1.", "not_found": "In r²SCAN+rVV10 it relaxed to a structure nearer to the monoclinic phase. It ended 0.31 Å rms from the pure monoclinic phase, with 1 atom over 0.7 Å from its sites, and 39% of the way to the tetragonal phase. That end lies at +19.6 meV per formula unit from the polar phase."}, "best-oriented polar": {"search": "PET-MAD relaxed 27 starts, of which 27 kept this phase, and r²SCAN+rVV10 refined 4.", "r²SCAN+rVV10": {"a_b_c_A": [5.269, 5.094, 5.143], "angles_deg": [89.1, 90.0, 90.0], "volume_per_cation_site_A3": 34.5, "by_element": {"La": {"coordination": 7.1, "bond_A": 2.423, "bader_charge_e": 2.15}, "Hf": {"coordination": 6.4, "bond_A": 2.124, "bader_charge_e": 2.72}, "O": {"coordination": 3.2, "bond_A": 2.137, "bader_charge_e": -1.37}}, "mean_stress_in_the_plane_GPa": -0.2}, "r²SCAN": {"a_b_c_A": [5.289, 5.107, 5.157], "angles_deg": [89.1, 90.1, 90.0]}, "PBEsol": {"a_b_c_A": [5.261, 5.091, 5.14], "angles_deg": [89.1, 90.0, 90.0]}, "LDA": {"a_b_c_A": [5.211, 5.049, 5.098], "angles_deg": [89.1, 90.0, 90.0]}, "gap_eV": {"r²SCAN+rVV10": 4.33, "r²SCAN": 4.36, "PBEsol": 3.83, "LDA": 3.78, "HSE06": 5.45}, "last_filled_and_first_empty_levels'_shifts_from_the_polar_phase_eV": {"HSE06": [0.0, 0.0]}}}, "r²SCAN+rVV10_structure_of_the_polar_phase": {"cell_A": [[10.537, 0.0, 0.0], [0.0, 10.188, 0.0], [0.002, 0.153, 10.286]], "fractional_positions": {"La": "0.0095 0.0002 0.0095; 0.2433 0.4944 0.2456; 0.4980 0.4851 0.5052; 0.5034 0.7690 0.7471", "Hf": "0.0069 0.0109 0.4945; 0.9745 0.2499 0.2526; 0.9794 0.2481 0.7468; 0.0165 0.5129 0.0005; 0.0152 0.5093 0.5040; 0.9850 0.7392 0.2536; 0.9860 0.7425 0.7436; 0.2314 0.0118 0.2587; 0.2235 0.0095 0.7402; 0.2606 0.2344 0.9816; 0.2590 0.2369 0.4961; 0.2382 0.5181 0.7469; 0.2688 0.7448 0.9982; 0.2625 0.7463 0.4995; 0.5134 0.0138 0.0102; 0.5059 0.0056 0.4933; 0.5108 0.2391 0.2556; 0.4780 0.2261 0.7547; 0.5121 0.5122 0.9872; 0.4840 0.7441 0.2499; 0.7389 0.0031 0.2563; 0.7563 0.9914 0.7716; 0.7612 0.2491 0.9988; 0.7621 0.2513 0.5007; 0.7308 0.5159 0.2442; 0.7580 0.5116 0.7603; 0.7648 0.7398 0.9986; 0.7619 0.7335 0.4942", "O": "0.1500 0.1589 0.1313; 0.1110 0.1524 0.3737; 0.1204 0.1494 0.6191; 0.1234 0.1605 0.8641; 0.0503 0.4110 0.1746; 0.1691 0.4059 0.4528; 0.0735 0.4143 0.6912; 0.1891 0.4165 0.9557; 0.1216 0.6667 0.1164; 0.1082 0.6468 0.3805; 0.1319 0.6506 0.6246; 0.1158 0.6421 0.8689; 0.0678 0.9145 0.2141; 0.1800 0.9213 0.4385; 0.0530 0.9159 0.6723; 0.1818 0.8966 0.9036; 0.3941 0.1494 0.1192; 0.3701 0.1016 0.3721; 0.3734 0.1145 0.6188; 0.3631 0.0960 0.8707; 0.3851 0.3417 0.3638; 0.3368 0.3559 0.6603; 0.4226 0.3457 0.9091; 0.3930 0.6208 0.1159; 0.3611 0.6296 0.3705; 0.3668 0.6183 0.6278; 0.3660 0.6090 0.8765; 0.3170 0.8570 0.1767; 0.4344 0.8416 0.4314; 0.3161 0.8636 0.6603; 0.4281 0.8513 0.9470; 0.6437 0.1400 0.1316; 0.6175 0.1344 0.3901; 0.6144 0.1434 0.8817; 0.5464 0.4044 0.1526; 0.6645 0.3785 0.3783; 0.5984 0.2846 0.6171; 0.6694 0.3996 0.9026; 0.6320 0.6455 0.1225; 0.6200 0.6469 0.3681; 0.6501 0.6072 0.6261; 0.6328 0.6369 0.8800; 0.5671 0.9165 0.1856; 0.6770 0.9003 0.4253; 0.5867 0.9923 0.6723; 0.6650 0.9023 0.9287; 0.8778 0.1258 0.1361; 0.8617 0.1098 0.3796; 0.8667 0.1084 0.6269; 0.8605 0.1275 0.8736; 0.8090 0.3578 0.1600; 0.9196 0.3487 0.4230; 0.8283 0.3563 0.6618; 0.9248 0.3576 0.9148; 0.8807 0.6147 0.1221; 0.8624 0.6022 0.3721; 0.8930 0.6123 0.6252; 0.8752 0.6132 0.8769; 0.8263 0.8545 0.1601; 0.9232 0.8419 0.4269; 0.7945 0.8295 0.6689; 0.8956 0.8559 0.8865"}}, "run_times": ["one phase's search with PET-MAD, and its r²SCAN+rVV10 relaxations in our DFT code, 4 runs (94 atoms): 1,418 to 2,703 s each on 4 vCPUs (AMD EPYC, Intel Xeon).", "one phase's search with PET-MAD, and its r²SCAN+rVV10 relaxations in our DFT code, 6 runs (94 atoms): 1,472 to 4,107 s each on 8 vCPUs (AMD EPYC).", "tighter r²SCAN+rVV10 relaxations of the phases in our DFT code, 5 runs (94 atoms): 72 to 96 s each on 8 vCPUs (AMD EPYC 9755, Intel Xeon).", "one phase's r²SCAN+rVV10 relaxations in our DFT code as a clamped film, with starts and steps from PET-MAD, 6 runs (94 atoms): 335 to 877 s each on 8 vCPUs (AMD EPYC, AMD EPYC 9755, Intel Xeon).", "r²SCAN+rVV10 single points in our DFT code, with a search for lower electronic states and Bader charges (94 atoms): 2,251 s on 8 vCPUs (AMD EPYC 9755).", "the phases, bands and saddle relaxed again in r²SCAN, in our DFT code, with steps from PET-MAD (94 atoms): 1,302 s on 8 vCPUs (AMD EPYC 9755).", "tighter r²SCAN relaxations of the phases in our DFT code (94 atoms): 358 s on 8 vCPUs (AMD EPYC 9755).", "r²SCAN single points in our DFT code, with a search for lower electronic states (94 atoms): 715 s on 8 vCPUs (AMD EPYC 9755).", "the phases, bands and saddle relaxed again in PBEsol, in our DFT code, with steps from PET-MAD (94 atoms): 1,365 s on 8 vCPUs (AMD EPYC 9755).", "tighter PBEsol relaxations of the phases in our DFT code (94 atoms): 292 s on 8 vCPUs (AMD EPYC 9755).", "PBEsol single points in our DFT code, with a search for lower electronic states (94 atoms): 177 s on 8 vCPUs (AMD EPYC 9755).", "the phases, bands and saddle relaxed again in LDA, in our DFT code, with steps from PET-MAD (94 atoms): 1,206 s on 8 vCPUs (AMD EPYC 9755).", "tighter LDA relaxations of the phases in our DFT code (94 atoms): 231 s on 8 vCPUs (AMD EPYC 9755).", "LDA single points in our DFT code, with a search for lower electronic states (94 atoms): 159 s on 8 vCPUs (AMD EPYC 9755).", "HSE06 single points in our DFT code, with a search for lower electronic states (94 atoms): 59 s on one H100."]}